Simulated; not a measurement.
{"formula": "NiO2", "space_group": "P-3m1", "property": "spin–orbit splittings at the band edges", "method": {"name": "r²SCAN with spin–orbit coupling", "program": "dft", "known_error": "In our tests on 11 semiconductors with no atom heavier than tellurium, r²SCAN's split-off energies were typically 5% under the measured ones (in Carrier and Wei, arXiv:cond-mat/0403409), while its gaps are usually too narrow, and its spin splittings have had only one test against measurement (Sakano et al., arXiv:1205.3005)."}, "notes": ["The bands, and so the gap, were made self-consistent with spin–orbit coupling, with no atom moved.", "The crystal has an inversion, which with time reversal keeps every level twofold, so no band's spins are split.", "Coordinates of k are in the reciprocal axes of the conventional cell.", "The remaining notes are on the crystal's structure and ground state.", "In a compound of low-spin Fe, Co or Ni without moments, the gap in r²SCAN+U+rVV10 can be too wide as well as too narrow."], "structure": {"cell": {"a": 2.77, "c": 4.349}, "sites": [["Ni", "1a", 0, 0, 0], ["O", "2d", "1/3", "2/3", 0.2171]], "relaxed_in": "r²SCAN+U+rVV10 (U = 2.4 eV on Ni)", "starting_structure": "a calculated one from the Materials Project"}, "values": {"r²SCAN_gap_without_the_coupling_eV": 1.29, "r²SCAN_gap_with_the_coupling_eV": 1.28, "valence_top_at": "near k = (0.03, 0.11, 0.46)", "conduction_bottom_at": "near k = (0, 0.28, 0.31)", "valence_spin_splitting_meV": 0, "valence_spin_splitting_coefficient_α_eV_Å": 0, "conduction_spin_splitting_meV": 0, "conduction_spin_splitting_coefficient_α_eV_Å": 0}, "ground_state": {"method": "r²SCAN+U+rVV10", "program": "dft", "energy_above_hull_meV_per_atom": 151, "magnetic_order": "none"}, "notes_on_the_results": {"notes": ["Without the coupling, neither edge is a threefold level that lies clear of the other bands, so no split-off energy is given."]}, "run_times": {"this_property": ["r²SCAN single point, 2 runs (3 atoms): 1 s (384 k-points) and 2 s (1,521 k-points) on 4 vCPUs (AMD EPYC).", "r²SCAN single point with band energies, 2 runs (3 atoms, 384 k-points): 3 s (bands at 256 k-points) and 4 s (bands at 31 k-points) on 4 vCPUs.", "r²SCAN+SOC single point with band energies (3 atoms, 384 k-points, with a search for the band edges): 28 s on 4 vCPUs (Intel Xeon).", "Together these used 2.5 vCPU-minutes."]}}